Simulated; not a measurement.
{"formula": "ZrTi3Zn8", "space_group": "P3m1", "property": "plasma frequency and Fermi velocity", "method": {"name": "r²SCAN", "program": "The DFT code and BoltzTraP2 26.3.1", "known_error": "In our tests on 28 metals, its plasma frequencies missed the measured ones by 13% in the median and were mostly too high, most of all in the magnets Fe and FeSn, at 1.7 and 2.6 times the measured."}, "notes": ["BoltzTraP2 interpolated the bands from 357 irreducible k-points. The sums over the Fermi surface are at 300 K, without spin–orbit coupling. The plasma frequency is Drude's, unscreened. All electrons are taken to have one mean free path λ, which isn't calculated. Correlations that make electrons heavier are left out.", "These are the figures of the magnetic order that is given, and can change much with that order.", "The remaining notes are on the crystal's structure and ground state.", "r²SCAN can give a metal moments that are too large, or that the real one lacks, and can choose the wrong order."], "structure": {"cell": {"a": 5.074, "c": 8.198}, "sites": [["Zr", "1a", 0, 0, 0], ["Ti", "1a", 0, 0, 0.3723], ["Ti", "1b", "1/3", "2/3", 0.5008], ["Ti", "1b", "1/3", "2/3", 0.8642], ["Zn", "1c", "2/3", "1/3", 0.4364], ["Zn", "1c", "2/3", "1/3", 0.9349], ["Zn", "3d", 0.4954, 0.5046, 0.1887], ["Zn", "3d", 0.8377, 0.1623, 0.6821]], "relaxed_in": "r²SCAN", "starting_structure": "a calculated one from the Alexandria database"}, "values": {"plasma_frequency_eV": 3.36, "rms_fermi_velocity_1e5_m_per_s": 3.63, "resistivity_times_mean_free_path_1e-16_ohm_m2": 16.9, "lowest_plasma_frequency_eV": 3.14, "highest_plasma_frequency_eV": 3.77, "resistivity_times_mean_free_path_along_best_axis_1e-16_ohm_m2": 12.8, "resistivity_times_mean_free_path_along_worst_axis_1e-16_ohm_m2": 20.1, "spin_polarisation_of_current_percent": -5}, "ground_state": {"method": "r²SCAN", "program": "dft", "energy_above_hull_meV_per_atom": 4, "magnetic_order": "ferromagnetic"}, "notes_on_the_results": {"notes": ["The plasma frequency is 3.14 eV in the ab plane and 3.77 along c, with a root mean square of 3.36.", "The resistivity times λ is 20.1 × 10⁻¹⁶ Ω m² in the ab plane and 12.8 along c, with a harmonic mean of 16.9.", "The mean plasma frequency is 2.32 eV for the majority spin and 2.44 eV for the minority spin, which add in squares. In these sums the two spins have 0.23 and 0.27 states per eV and atom, with root-mean-square velocities of 3.66 and 3.62 × 10⁵ m/s. With one relaxation time, the current's spin polarisation is 5%, in favour of the minority spin."]}, "run_times": {"this_property": ["r²SCAN single point with band energies, 5 runs (12 atoms, 576 k-points, spin-polarised): from 25 s (bands at 54 k-points) to 64 s (bands at 320 k-points) on 16 vCPUs (AMD EPYC), summing to 3.6 min.", "BoltzTraP2, band interpolation and Boltzmann transport, 3 runs (12 atoms): from 8 s (16 bands, 54 irreducible k-points) to 9 s (15 bands, 147 irreducible k-points) on 4 vCPUs (AMD EPYC), summing to 25 s.", "Together these used 60 vCPU-minutes."]}}